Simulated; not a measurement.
{"formula": "Ag2ZnSnS4", "space_group": "I-42m", "property": "point defect", "of": {"defect": "Li on Zn's site"}, "method": {"name": "HSE06 supercell at one k-point, with the atoms held where r²SCAN left them after a search in PBEsol, and corrected for its size", "program": "VASP 6.6.1, with our DFT code for the band gap and the permittivities, and pydefect 0.10.1 for the correction", "known_error": "Only two deep acceptors' levels were checked, which were 0.06 and 0.13 eV deeper than measured."}, "notes": ["Charges from +3 to −1 were calculated, in a supercell of 48 atoms whose images lie 10.6 Å apart. There, at one mean-value k-point, away from Γ, VASP relaxed 14 defect structures with PBEsol, and then, with r²SCAN, the best at each charge that the defect held. A relaxation stops, often at its first step in the second functional, once it is predicted to gain under 4 meV more in the first or 8 meV in the second, and that gain is counted. One that runs out of steps may have up to 50 meV left. The size correction (after Kumagai and Oba) uses a static permittivity of 8.8 to 10.3 by axis.", "Only the nearest neighbours are listed, so longer bonds may be left out.", "The remaining notes are on the crystal's structure and ground state.", "A real form can lie above another if it is made at high pressure or temperature. DFT can also misrank two forms, as r²SCAN puts rutile above anatase, and hcp Co above bcc.", "r²SCAN puts Cu's and Ag's filled d levels too high, so such a compound's gap is typically 0.6 to 1.1 eV too narrow, and can close."], "caution": "Some of these results are doubtful; see the notes after them.", "structure": {"cell": {"a": 5.482, "c": 12.202}, "sites": [["Ag", "4d", 0, 0.5, 0.25], ["Zn", "2a", 0, 0, 0], ["Sn", "2b", 0, 0, 0.5], ["S", "8i", 0.2442, 0.2442, 0.1145]], "relaxed_in": "r²SCAN", "starting_structure": "a calculated one from the Materials Project"}, "values": {"host_band_gap_eV": 1.34, "stable_charges": [0, -1], "transition_levels": [{"charges": "0/-1", "above_valence_band_eV": null, "below_conduction_band_eV": null}]}, "ground_state": {"method": "r²SCAN", "program": "our DFT code", "energy_above_hull_meV_per_atom": 20, "magnetic_order": "none"}, "notes_on_the_results": {"notes": ["VASP then ran HSE06 on three of the defect's structures and on the perfect cell, with the atoms held. Those are the states that were stable in r²SCAN or might become so, and the hybrid hasn't tested any other charge. The valence-band top is the perfect cell's highest level, moved by r²SCAN's step from its k-point to the true top, and the gap of 1.3 eV is HSE06's by our DFT code. These values leave out spin–orbit coupling, which narrows the ground state's gap by 0.02 eV.", "A carrier that is widely spread in r²SCAN isn't shown to be localised in the hybrid. In so small a cell its exchange with itself and the size correction then make its level too deep, so that isn't settled. In our tests such acceptors came out 0.15 to 0.35 eV deeper than measured.", "As the Fermi level rises through the gap, the defect's charge goes from 0 to −1. (0/−1) isn't settled, and came out 0.16 eV above the valence-band top and 1.18 eV below the conduction-band bottom. No positive state was found to be stable in the gap (though the crossing (+1/0) lies only 0.23 eV inside the valence band).", "Counting from the valence-band top, the study from r²SCAN's energies, in the same gap, has (0/−1) shallow, about 0.097 eV from the valence-band top by a hydrogen-like model.", "At a charge of −1, it has 4 S at 2.44 Å, where Zn had 4 S at 2.35 Å. At a charge of 0, with one unpaired electron and 56% of the atoms' spin on five S and two Ag, it has 4 S at 2.45 Å, where Zn had 4 S at 2.35 Å.", "The remaining notes are on the crystal's structure and ground state.", "The crystal lies 20 meV per atom above another structure of this formula, one from Alexandria in space group I-4."]}, "run_times": {"this_property": ["Our DFT code, HSE06 single point with band energies (8 atoms, 75 k-points, bands at 1 k-point): 33 s on 16 vCPUs (AMD EPYC).", "Our DFT code, r²SCAN single point with band energies (8 atoms, 147 k-points, bands at 4 k-points): 6 s on 4 vCPUs (AMD EPYC).", "Our DFT code, r²SCAN DFPT Γ-point phonons, permittivity and Born charges with their ground state (8 atoms, 200 k-points, 600-point k-mesh for the density and further k-points of its own for the field's response): 5.3 min on 4 vCPUs (Intel Xeon 6975P-C).", "pydefect, finite-size charge corrections, 16 runs: 2 to 3 s each on 4 vCPUs (AMD EPYC), summing to 38 s.", "Its runs, timed or not, include those on the perfect crystal, and the semilocal search for the defect's structures."]}}